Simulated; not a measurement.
{"formula": "LaRh2Ge2", "space_group": "I4/mmm", "property": "plasma frequency and Fermi velocity", "method": {"name": "r²SCAN", "program": "The DFT code and BoltzTraP2 26.3.1", "known_error": "In our tests on 28 metals, its plasma frequencies missed the measured ones by 13% in the median and were mostly too high, most of all in the magnets Fe and FeSn, at 1.7 and 2.6 times the measured."}, "notes": ["BoltzTraP2 interpolated the bands from 525 irreducible k-points. The sums over the Fermi surface are at 300 K, without spin–orbit coupling. The plasma frequency is Drude's, unscreened. All electrons are taken to have one mean free path λ, which isn't calculated. Correlations that make electrons heavier are left out."], "caution": "The crystal's structure or ground state is in some doubt; see the notes after the results.", "values": {"plasma_frequency_eV": 4.0, "rms_fermi_velocity_1e5_m_per_s": 5.01, "resistivity_times_mean_free_path_1e-16_ohm_m2": 16.7, "lowest_plasma_frequency_eV": 3.21, "highest_plasma_frequency_eV": 5.23, "resistivity_times_mean_free_path_along_best_axis_1e-16_ohm_m2": 10.7, "resistivity_times_mean_free_path_along_worst_axis_1e-16_ohm_m2": 23.1}, "structure": {"cell": {"a": 4.187, "c": 10.662}, "sites": [["La", "2a", 0, 0, 0], ["Rh", "4d", 0, 0.5, 0.25], ["Ge", "4e", 0, 0, 0.3715]], "relaxed_in": "r²SCAN", "starting_structure": "a calculated one from the Materials Project"}, "ground_state": {"method": "r²SCAN", "program": "dft", "energy_above_hull_meV_per_atom": 0, "magnetic_order": "none"}, "notes_on_the_results": {"notes": ["The plasma frequency is 3.21 eV in the ab plane and 5.23 along c, with a root mean square of 4.00.", "The resistivity times λ is 23.1 × 10⁻¹⁶ Ω m² in the ab plane and 10.7 along c, with a harmonic mean of 16.7.", "The remaining notes are on the crystal's structure and ground state.", "Learned potentials relaxed some other structures of this formula and put them higher, and DFT didn't calculate them, so one may still be lower."]}, "run_times": {"this_property": ["r²SCAN single point with band energies, 4 runs (5 atoms, 512 k-points): from 10 s (bands at 210 k-points) to 22 s (bands at 320 k-points) on 4 vCPUs, summing to 63 s.", "r²SCAN single point with band energies (5 atoms, 512 k-points, bands at 525 k-points): 7 s on 16 vCPUs (AMD EPYC).", "BoltzTraP2, band interpolation and Boltzmann transport, 3 runs (5 atoms, 6 bands): from 5 s (89 irreducible k-points) to 8 s (525 irreducible k-points) on 4 vCPUs (AMD EPYC), summing to 19 s.", "Together these used 7.3 vCPU-minutes."]}}